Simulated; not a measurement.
{"material": "amorphous La₄₉Ti₂₃Zr₁₆Sc₁₂ oxide", "nominal_atomic_percent": {"La": 18.18, "O": 62.89, "Sc": 4.45, "Ti": 8.53, "Zr": 5.94}, "how_its_cells_were_made": "The learned potential PET-MAD-S 1.6 cooled 6 melts of about 100 atoms (starting temperature 3500 to 4000 K) at 77 to 88 K/ps, with its pressure corrected to DFT's, to 45% of their starting temperature, and then to 300 K in a few ps. VASP, in r²SCAN+rVV10 without spin, then relaxed each glass's atoms and volume at 0 K. Springs kept the hot anions from pairing. So fast a quench leaves more disorder than a real glass has, and the composition may really crystallise or unmix.", "cell": "Number 5 of 6. One cell's values scatter about the glass's.", "atoms_in_the_cell": {"La": 18, "O": 63, "Sc": 4, "Ti": 9, "Zr": 6}, "structure": {"method": "A learned potential's quench, last relaxed in r²SCAN+rVV10 by our DFT code.", "cubic_cell_side_angstrom": 11.28, "positions_angstrom": {"La": [[5.34, 1.31, 2.37], [0.72, 8.28, 1.69], [5.95, 5.82, 5.38], [3.06, 11.2, 5.32], [1.44, 5.56, 7.81], [4.42, 8.57, 3.08], [3.29, 3.52, 11.23], [1.11, 9.18, 8.51], [10.62, 10.88, 5.0], [7.39, 11.03, 9.58], [6.83, 11.23, 5.73], [10.91, 0.47, 11.1], [10.15, 5.86, 4.95], [7.64, 3.3, 10.8], [10.99, 4.05, 1.72], [0.6, 2.75, 4.86], [9.58, 2.53, 7.75], [4.68, 8.5, 7.52]], "O": [[8.89, 4.23, 9.06], [9.42, 10.78, 1.6], [8.0, 4.33, 6.26], [8.74, 1.48, 5.75], [8.18, 4.74, 1.44], [10.45, 6.35, 2.37], [1.14, 9.84, 6.2], [3.47, 4.97, 9.27], [10.18, 1.36, 3.45], [3.5, 1.27, 0.78], [5.1, 1.39, 4.93], [4.59, 11.04, 7.12], [7.73, 6.27, 3.61], [7.17, 0.54, 0.92], [1.28, 0.26, 9.31], [8.42, 7.05, 6.26], [3.07, 7.96, 1.0], [2.63, 7.59, 7.83], [2.04, 4.91, 1.34], [11.25, 7.0, 9.13], [3.16, 1.94, 9.13], [4.69, 6.09, 3.02], [3.33, 8.89, 5.19], [9.49, 2.32, 0.93], [5.09, 3.59, 7.11], [8.7, 9.58, 5.56], [5.46, 3.63, 1.13], [0.64, 7.02, 6.03], [0.67, 3.07, 8.91], [2.16, 7.28, 3.48], [0.84, 4.73, 3.78], [3.5, 5.11, 5.28], [3.16, 3.1, 3.48], [9.21, 6.84, 0.0], [7.02, 9.56, 7.65], [0.25, 8.97, 3.89], [5.92, 8.11, 5.17], [3.18, 9.61, 9.87], [1.36, 0.69, 3.86], [5.26, 7.83, 9.86], [3.64, 11.03, 3.0], [7.48, 1.5, 3.38], [6.16, 3.84, 4.0], [7.9, 9.11, 10.85], [0.23, 1.24, 6.81], [6.67, 5.33, 9.8], [1.38, 10.6, 1.23], [1.04, 2.03, 1.22], [6.67, 6.92, 1.21], [5.18, 0.39, 9.75], [8.69, 8.4, 2.44], [6.94, 1.27, 7.76], [9.87, 9.33, 8.29], [11.09, 4.3, 6.47], [5.84, 6.17, 7.61], [6.65, 9.89, 3.34], [9.15, 1.24, 9.69], [8.33, 7.37, 8.83], [5.33, 9.59, 0.88], [9.63, 3.85, 3.85], [5.5, 3.1, 9.61], [2.68, 2.25, 6.43], [11.0, 9.15, 10.77]], "Sc": [[7.04, 7.2, 10.54], [3.28, 0.28, 10.31], [7.94, 5.58, 7.99], [7.71, 8.31, 4.27]], "Ti": [[5.15, 4.72, 8.7], [9.92, 7.92, 9.93], [1.51, 8.28, 5.07], [1.5, 1.76, 8.13], [8.73, 6.62, 1.82], [8.91, 1.15, 2.2], [2.08, 0.69, 2.12], [8.53, 8.62, 7.29], [4.19, 8.68, 11.07]], "Zr": [[6.26, 5.1, 2.2], [4.11, 3.16, 5.25], [7.49, 9.82, 1.43], [2.7, 5.3, 3.25], [5.01, 1.62, 8.11], [8.06, 3.04, 4.66]]}}, "density": {"method": "The volume that VASP's r²SCAN+rVV10 gave after the learned potential's quench.", "known_error": "It was 4% from the measured density (root mean square) in 45 oxide glasses and dense films.", "g_per_cm3": 5.4}, "thermal_conductivity": {"method": "Calculated by the harmonic theory of Allen and Feldman, in r²SCAN+rVV10 without spin, by our plane-wave PAW DFT code. That relaxed the cell's atoms again at its volume, to 0.003 eV/Å, and found its force constants by perturbation theory, at 500 eV and Γ. They were interpolated to 4×4×4 wavevectors, with the long-ranged forces of the Born charges. A mode's diffusivity sums its couplings to the others by the heat flux, and we gave that sum's delta function a Gaussian's standard deviation of 1 meV, which is four spacings of the lower half of the modes. The modes have Bose–Einstein statistics, and the structure is frozen at every temperature. Anharmonicity, the long free paths of sound waves, any electrons' heat and a film's interfaces are left out.", "known_error": "It usually reads low, and it failed its check on films. For about 55 bulk oxide glasses at room temperature, it gave a median 0.8 of the measured value, and 0.65 to 1.1 for eight in ten. About a quarter of those were measured as diffusivities, which we multiplied by our own heat capacities. For 19 oxide and nitride films the median was 0.8 too, but that range was 0.5 to 1.6, and it predicted the changes between one laboratory's films no better than assuming none. In–Zn and In–Ga–Zn oxides read 0.45 to 0.75, and no oxide of Hf or Zr could be checked. Other temperatures are nearly unchecked, and the cold values can be much lower still, as Si₃N₄'s was at 100 K.", "at_300_k_w_per_m_k": 0.774, "along_x_y_and_z_at_300_k_w_per_m_k": [0.754, 0.75, 0.82], "by_temperature_w_per_m_k": {"100 K": 0.385, "150 K": 0.536, "200 K": 0.645, "250 K": 0.721, "300 K": 0.774, "400 K": 0.84, "500 K": 0.875, "600 K": 0.896}}, "dielectric_response": {"method": "Perturbation theory in r²SCAN+rVV10 by our DFT code, on a shifted 2×2×2 mesh, with the ions' part from the harmonic modes at Γ. One soft mode can dominate that part in a cell.", "known_error": "These weren't themselves checked against measurements. In 356 oxide cells both constants were a median 2% above those of a method in VASP, whose static constant erred by about 25% against measured oxides. That one was 1.6 to 1.8 times too high for five of nine films with much La or Zr, and only 0.4 to 0.6 of the four highest measured constants, those of Nb₂O₅, SrTa₂O₆, LaLuO₃ and a bismuth borate.", "electronic_dielectric_constant": 4.39, "static_dielectric_constant": 24.5, "mean_born_charges_e": {"La": 4.23, "O": -2.53, "Sc": 3.63, "Ti": 4.34, "Zr": 4.96}}, "run_times": ["r²SCAN+rVV10 relaxation, perturbation theory with a field and Allen–Feldman sums in our DFT code (100 atoms): 674 s on 16 vCPUs (AMD EPYC)."]}